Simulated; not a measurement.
{"formula": "CaAl2Te4", "space_group": "P4/nbm", "property": "point defect", "of": {"defect": "Al on Ca's site"}, "method": {"name": "DD-RSH-CAM supercell at one k-point, with the atoms held where r²SCAN+rVV10 left them after a search in PBEsol, and corrected for its size", "program": "VASP 6.6.1, with our DFT code for the band gap and the permittivities, and pydefect 0.10.1 for the correction"}, "notes": ["Charges from +1 to −1 were calculated, in a supercell of 56 atoms whose images lie 13.2 Å apart. There, at one mean-value k-point, away from Γ, VASP relaxed 13 defect structures with PBEsol, and then, with r²SCAN+rVV10, the best at each charge that the defect held. A relaxation stops, often at its first step in the second functional, once it is predicted to gain under 4 meV more in the first or 8 meV in the second, and that gain is counted. One that runs out of steps may have up to 50 meV left. The size correction (after Kumagai and Oba) uses a static permittivity of 12.2 to 12.9 by axis.", "Only the nearest neighbours are listed, so longer bonds may be left out.", "The remaining notes are on the crystal's structure and ground state.", "The gap in r²SCAN+rVV10 is typically 20 to 30% too narrow, by our tests.", "With spin–orbit coupling a gap in r²SCAN+rVV10 is usually too narrow, so it needn't be nearer the real one than the gap without."], "values": {"host_band_gap_eV": 2.19, "stable_charges": [1, -1], "further_charges_may_be_stable": true, "transition_levels": [{"charges": "+1/-1", "above_valence_band_eV": 0.95, "below_conduction_band_eV": 1.25}]}, "structure": {"origin_choice": 2, "cell": {"a": 8.08, "c": 6.703}, "sites": [["Ca", "2a", 0.25, 0.25, 0], ["Al", "2c", 0.75, 0.25, 0], ["Al", "2d", 0.75, 0.25, 0.5], ["Te", "8m", 0.0725, 0.9275, 0.2474]], "relaxed_in": "r²SCAN+rVV10", "starting_structure": "a calculated one, made by putting other elements into a structure from the Materials Project or the Crystallography Open Database and relaxing it with the learned potential PET-OMat"}, "ground_state": {"method": "r²SCAN+rVV10", "program": "our DFT code", "energy_above_hull_meV_per_atom": 7, "magnetic_order": "none"}, "notes_on_the_results": {"notes": ["VASP then ran DD-RSH-CAM on three of the defect's structures and on the perfect cell, with the atoms held. Those are the states that were stable in r²SCAN or might become so, and the hybrid hasn't tested any other charge. The valence-band top is the perfect cell's highest level, moved by r²SCAN's step from its k-point to the true top, and the gap of 2.2 eV is DD-RSH-CAM's by our DFT code. These values leave out spin–orbit coupling, which narrows the ground state's gap by 0.12 eV. DD-RSH-CAM's share of exact exchange falls from 100% at short range to 14% at long range, which is the inverse of the crystal's electronic permittivity, and is half way between at 0.4 Å.", "As the Fermi level rises through the gap, the defect's charge goes from +1 to −1. (+1/−1) lies 0.95 eV above the valence-band top and 1.25 eV below the conduction-band bottom. It takes more than one electron at once, but there the charge 0 lies 0.01 eV higher, so near that a negative U isn't shown.", "Counting from the valence-band top, the study from r²SCAN+rVV10's energies, in HSE06's gap of 2.0 eV, has (+1/0) at 0.79 eV; (0/−1) at 1.00 eV. That puts (+1/0) 1.19 eV and (0/−1) 0.98 eV below HSE06's conduction-band bottom.", "At a charge of +1, it has 4 Te at 2.79 Å, where Ca had 8 Te at 3.41 Å and 4 Al at 4.04 Å (of which 4 Al are now 4.34 Å away and 4 Te are now 4.52 Å away), and lies 1.6 Å off the site. At a charge of −1, it has 8 Te at 3.39 to 3.42 Å and 4 Al at 4.01 Å, where Ca had 8 Te at 3.41 Å and 4 Al at 4.04 Å."], "on_the_method": {"known_error": "This sort of defect wasn't checked systematically, but donors' levels deeper than 0.1 eV were 0.4 eV from measured ones on average, and anion vacancies' 0.2 eV."}}, "run_times": {"this_property": ["Our DFT code, r²SCAN DFPT permittivity and Born charges with their ground state (14 atoms, 36 k-points, further k-points of its own for the field's response): 37 s on 16 vCPUs (AMD EPYC).", "Our DFT code, RPA@r²SCAN dielectric matrix at one q-point with its ground state (14 atoms, 2 k-points, 1,826 empty bands, 150 eV screening cutoff): 91 s on 16 vCPUs (Intel Xeon).", "Our DFT code, DD-RSH-CAM single point (14 atoms, 36 k-points): 90 s on 16 vCPUs (Intel Xeon).", "Our DFT code, DD-RSH-CAM's screened stand-in single point with band energies (14 atoms, 36 k-points, bands at 1 k-point): 1.8 min on 16 vCPUs (Intel Xeon).", "Our DFT code, r²SCAN single point, 2 runs (14 atoms): 10 s (24 k-points) and 15 s (96 k-points) on 4 vCPUs (AMD EPYC).", "Our DFT code, r²SCAN single point with band energies (14 atoms, 24 k-points, bands at 53 k-points): 12 s on 16 vCPUs (AMD EPYC).", "Our DFT code, r²SCAN single point with band energies (14 atoms, 24 k-points, bands at 28 k-points): 20 s on 4 vCPUs (AMD EPYC).", "Our DFT code, HSE06 single point with band energies (14 atoms, 36 k-points, bands at 1 k-point): 53 s on 16 vCPUs (AMD EPYC).", "Our DFT code, r²SCAN single point with band energies (14 atoms, 54 k-points, bands at 4 k-points): 14 s on 4 vCPUs (Intel Xeon).", "Our DFT code, r²SCAN DFPT Γ-point phonons, permittivity and Born charges with their ground state (14 atoms, 36 k-points, further k-points of its own for the field's response): 1.8 min on 16 vCPUs (Intel Xeon).", "pydefect, finite-size charge corrections, 13 runs: 2 to 4 s each on 4 vCPUs, summing to 42 s.", "Its runs, timed or not, include those on the perfect crystal, and the semilocal search for the defect's structures."]}}